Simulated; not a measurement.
{"step": "Al(CH3CH(CH2)CH3)2* → Al(CH3CH(CH2)CH3)* + CH3CH(CH2)CH3*", "abbreviations": {"CH3CH(CH2)CH3": "isobutyl, C4H9"}, "face": "RhAl(110)", "about": "Part of a network of reactions for the thermal atomic layer deposition of RhAl on itself. The slab was cut from the crystal at rev-vdW-DF2's lattice (a = 2.990 Å), and is 6.4 Å thick, with its lowest 50% of atoms held and Al and Rh outermost. In rev-vdW-DF2 it had the lowest surface energy of 8 endings of 5 low-index faces that aren't polar, each in its smallest cell, at chemical potentials midway between those of the film's equilibria with its two neighbouring solids. In rev-vdW-DF2's tests of this slab with Cl, CO and an adatom, a finer k-mesh than the energies' moved an energy of adsorption by up to 0.04 eV (2.3%), a wider cell (where the site was the same) by 0.009 eV (0.5%), and more held layers by 0.06 eV (3.7%), where the percentages are of those energies' mean size.", "method": "Plane-wave PAW DFT in our DFT code. rev-vdW-DF2 made the structures and vibrations, from starts that learned potentials proposed, and r²SCAN+rVV10, optB88-vdW and RPBE are single points on those structures. optB88-vdW is close kin to rev-vdW-DF2, so their agreement shows little, and RPBE has no dispersion, so it binds large fragments too weakly. A star marks what is adsorbed. Each fragment is alone in its cell on a clean face, where a film that grows is crowded and rough. Energies are electronic, with no zero-point energy unless they say so. The slab is Al32Rh32, with its lowest 32 atoms held, in a cell of 1.01 nm² by 25 Å, with a dipole correction. Its k-mesh is 2×2 shifted for structures and 3×3 for energies, which are extrapolated from a Gaussian smearing of 0.2 eV. Each energy had a search for lower electronic states. rev-vdW-DF2's also tested for a magnet, and the other methods have spin only where it found one. Wavenumbers are with the slab held still, so by the reduced mass the stretch of a bond to one of its atoms is too low, by up to about half where that atom is much the lighter. Reactants and products are each at their lowest found, and apart, from runs that aren't among those timed here. Atoms count as bonded within 1.22 times the sum of their covalent radii plus 0.1 Å, and hollows of different stacking aren't told apart.", "search": "The learned potential PET-MAD began 18 scans and 40 guesses with the bonds half made, and refined the lowest, which it also tried at 24 other places. Another learned potential climbed from 32 copies of the lowest tops. DFT tried 4 of the lowest paths, and a lower one may exist. Moves between sites and conformers are taken to be faster than the step. One calculator jumped between all these structures, which is the likely cause of any warning on its trajectory's energy.", "known_errors": ["Against 15 barriers of small molecules on Ru, Rh, Ir and NiAl, derived from measurements (three are those of functionals that match molecular beams, one of them RPBE), the mean absolute error was 0.41 eV (46% of the mean size) in rev-vdW-DF2, 0.50 (55%) in r²SCAN+rVV10, 0.35 (39%) in optB88-vdW and 0.16 (18%) in RPBE. On average rev-vdW-DF2 put the 7 from the gas 0.56 eV (77%) too low, the 5 splittings on the surface 0.29 eV (31%) too low and the 3 recombinations 0.28 eV (22%) too high. In rev-vdW-DF2, 29 differences between them of over 0.2 eV (0.87 on average) were 58% off, and 86% had the right sign. So rev-vdW-DF2 missed our pass mark (0.2 eV and 25%, with differences under 50% off and 85% right in sign). RPBE met it. Trends between faces are barely tested. No measured case had a halogen, a precursor or a large ligand, or was on Mo or a silicide.", "In all 26 whole reactions that were checked against tabulated enthalpies (of metal halides, carbonyls and RuO₄), all four methods put the way from the gaseous precursor to the film too far uphill, by a mean 1.6 to 1.9 eV a molecule (47% to 57% of the mean size). Their spread doesn't show this error, and how it's shared among the steps is unknown.", "A random 162 steps were searched again on PET-MAD alone, about three times as hard and from another seed. In rev-vdW-DF2 its top was over 0.1 eV lower (about 14% of a typical barrier) in 24, and that much higher in 11. Only 10 of the lower ones were converged saddles that lead to the products, and those were at most 0.5 eV lower.", "As a test of the program alone, VASP made r²SCAN+rVV10 single points on the same structures for 1099 steps of smaller fragments without spin. Its barriers differed from our DFT code's by a mean 0.004 eV (0.6% of their mean size), and by at most 0.03."], "outcome": "The top is a saddle that was converged on DFT's forces, with a negative curvature along its mode. DFT relaxations from its two sides gave the structures before and after it. Those could stop at 0.05 eV/Å, so either may be a shelf and no true minimum.", "top_above_the_reactants_eV": {"rev-vdW-DF2": 0.39, "r²SCAN+rVV10": 0.38, "optB88-vdW": 0.46, "RPBE": 0.3, "range": "0.16 eV, 42% of their mean size (0.08 eV without RPBE)"}, "reaction_energy_eV": {"rev-vdW-DF2": 0.01, "r²SCAN+rVV10": 0.01, "optB88-vdW": 0.12, "RPBE": -0.33, "range": "0.45 eV, 383% of their mean size (0.11 eV without RPBE)", "signs": "differ, but only by RPBE's"}, "rates": {"about": "By transition-state theory, at kT/h over the highest in free energy of the top and the two sides, with no tunnelling, diffusion or count of equivalent paths. Where two fragments meet, a constant is per site, and is to be multiplied by both coverages. The adsorbate's atoms vibrate harmonically on a rigid slab, with imaginary modes and those under 50 cm⁻¹ raised to that, which understates the entropy of what is loosely bound.", "°C": [200, 300, 400], "forward": {"rev-vdW-DF2_zero_point_change_to_the_top_eV": 0.0, "rev-vdW-DF2_prefactor_over_the_top_at_300_°C_per_s": "3.0e+12", "log10_rate_constant_per_s": {"rev-vdW-DF2": [8.2, 9.0, 9.5], "r²SCAN+rVV10": [8.4, 9.1, 9.6], "optB88-vdW": [7.5, 8.4, 9.0], "RPBE": [9.2, 9.8, 10.2], "range": [1.7, 1.4, 1.2], "range_without_RPBE": [0.9, 0.7, 0.6]}}, "backward": {"rev-vdW-DF2_zero_point_change_to_the_top_eV": -0.05, "rev-vdW-DF2_prefactor_over_the_top_at_300_°C_per_s": "1.0e+12", "log10_rate_constant_per_s": {"rev-vdW-DF2": [8.5, 9.1, 9.6], "r²SCAN+rVV10": [8.7, 9.3, 9.7], "optB88-vdW": [9.0, 9.5, 9.9], "RPBE": [5.9, 6.9, 7.7], "range": [3.1, 2.6, 2.2], "range_without_RPBE": [0.5, 0.4, 0.3]}}}, "in_rev-vdW-DF2": {"apart": {"Al(CH3CH(CH2)CH3)2*": "Al to 1 Rh", "Al(CH3CH(CH2)CH3)*": "Al to 2 Al and 2 Rh", "CH3CH(CH2)CH3*": "C to 1 Rh"}, "along_the_path": {"before": {"eV_against_the_top_on_the_structures_mesh": -0.19, "parting_Al1–C2_Å": 2.06, "bonded": "Al to 1 Al and 2 Rh"}, "top": {"eV_against_the_top_on_the_structures_mesh": 0.0, "parting_Al1–C2_Å": 2.69, "bonded": "Al to 2 Al and 2 Rh; C to 1 Al"}, "after": {"eV_against_the_top_on_the_structures_mesh": -0.13, "parting_Al1–C2_Å": 3.44, "bonded": "Al to 2 Al and 2 Rh; C to 1 Al and 1 Rh"}}, "at_the_top": {"bonds_to_the_slab_Å": {"Al1–Rh(s)": [2.48, 2.5], "Al1–Al(s)": [2.65, 3.0], "C2–Al(s)": [2.13]}, "own_bonds_Å": {"C2–C5": 1.54, "C5–C7": 1.52, "C5–C11": 1.53, "Al1–C15": 1.97, "C15–C18": 1.54, "C18–C20": 1.53, "C18–C24": 1.53}, "bader_charge_e": 0.4, "bader_charges_e": {"Al1": 1.82, "C2": -0.67, "C5": 0.07, "C7": 0.01, "C11": 0.02, "C15": -0.68, "C18": 0.08, "C20": 0.01, "C24": 0.03}, "work_function_eV": {"clean": 5.05, "with_it": 4.38}, "d_band_centre_of_the_bonded_atoms_when_clean_eV": -1.61, "largest_move_of_a_slab_atom_Å": 0.14, "wavenumbers_cm-1": "117i 13 28 60 70 78 90 98 113 148 162 187 211 236 239 253 276 301 354 363 370 399 425 480 519 618 654 798 801 878 895 913 930 936 937 967 988 1032 1035 1118 1132 1135 1154 1163 1176 1225 1265 1296 1312 1339 1344 1344 1362 1364 1384 1423 1426 1431 1436 1439 1446 1447 1451 2469 2595 2817 2826 2901 2914 2915 2917 2924 2961 2972 2973 2980 2987 2988 2992 2994 2996", "structure_Å": "Al1 0.00 0.00 1.85; C2 2.32 -1.34 2.12; H3 3.39 -1.04 1.92; H4 2.07 -0.60 2.92; C5 2.33 -2.76 2.71; H6 2.38 -3.50 1.85; C7 1.04 -3.09 3.47; H8 0.97 -2.47 4.38; H9 1.01 -4.15 3.76; H10 0.14 -2.88 2.86; C11 3.56 -3.03 3.58; H12 3.58 -4.07 3.94; H13 3.56 -2.36 4.45; H14 4.49 -2.85 3.01; C15 -0.45 0.43 3.72; H16 -0.18 -0.35 4.45; H17 0.16 1.32 3.98; C18 -1.96 0.77 3.85; H19 -2.28 1.33 2.94; C20 -2.79 -0.51 3.93; H21 -2.59 -1.18 3.07; H22 -3.87 -0.29 3.93; H23 -2.55 -1.07 4.85; C24 -2.24 1.68 5.05; H25 -3.31 1.92 5.12; H26 -1.93 1.19 5.99; H27 -1.68 2.63 4.96; Al(s) 1.61 -1.21 0.12; Al(s) -1.93 1.31 -0.04; Rh(s) 0.68 1.28 -0.15; Rh(s) -1.01 -1.13 -0.13"}}, "run_times": ["a search for a fragment's poses with the learned potential PET-MAD (91 atoms): 611 s on 16 vCPUs (AMD EPYC).", "a search for a step's saddles with the learned potential PET-MAD (91 atoms): 858 s on 16 vCPUs (Intel Xeon).", "rev-vdW-DF2 search for a saddle and its ends in our DFT code, with the learned potential PET-MAD choosing the steps, 2 runs (91 atoms): 313 to 602 s each on 16 vCPUs (AMD EPYC, Intel Xeon).", "rev-vdW-DF2 relaxation of a slab in our DFT code (64 atoms): 21 s on 16 vCPUs (AMD EPYC).", "rev-vdW-DF2 single point on a slab in our DFT code, with a search for lower electronic states, 3 runs (64 to 91 atoms): 12 to 201 s each on 16 vCPUs (AMD EPYC).", "r²SCAN+rVV10 single point on a slab in our DFT code, with a search for lower electronic states, 2 runs (64 to 91 atoms): 72 to 109 s each on 16 vCPUs (AMD EPYC).", "optB88-vdW single point on a slab in our DFT code, with a search for lower electronic states, 2 runs (64 to 91 atoms): 21 to 65 s each on 16 vCPUs (AMD EPYC, Intel Xeon).", "RPBE single point on a slab in our DFT code, with a search for lower electronic states, 2 runs (64 to 91 atoms): 18 to 29 s each on 16 vCPUs (AMD EPYC).", "searches for saddles and their ends with a learned potential, and not DFT (91 atoms): 8 s on one shared H100.", "rev-vdW-DF2 force constants of an adsorbate by finite differences in our DFT code, 5 runs (91 atoms): 375 to 1,086 s each on 16 vCPUs (AMD EPYC, Intel Xeon)."]}